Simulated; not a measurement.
{"formula": "AgGaAl4S8", "space_group": "P-42m", "property": "infrared spectrum", "method": {"name": "r²SCAN, from the harmonic vibrations at Γ and the Born charges", "program": "dft", "known_error": "In our tests of r²SCAN on 200 measured infrared and Raman lines of 41 crystals, half of the frequencies were within 1.6% and nine in ten within 7%, soft ones worst, but no intensity was compared with a measurement."}, "notes": ["By symmetry, the optical modes are 5A1 + 3B1, seen in Raman spectra alone; 6B2 + 11E, seen in both Raman and infrared spectra; and 3A2, seen in neither.", "The lines are at their harmonic, transverse frequencies. Stability away from Γ wasn't calculated. Only some are described one by one, mostly the strongest. Intensities are areas, averaged over directions and for a mole of the formula as it's written. A relative one has the largest as 100, and is null where symmetry forbids the line. Brackets give the direction of the field that is absorbed. Only the main shares of the kinetic energy are given. A line with no motion named may still stretch bonds.", "The remaining notes are on the crystal's structure and ground state.", "r²SCAN puts Cu's and Ag's filled d levels too high, so such a compound's gap is typically 0.6 to 1.1 eV too narrow, and can close."], "caution": "Some of these results are doubtful; see the notes after them.", "structure": {"cell": {"a": 5.198, "c": 11.248}, "sites": [["Ag", "1a", 0, 0, 0], ["Ga", "1b", 0.5, 0.5, 0.5], ["Al", "4m", 0, 0.5, 0.2605], ["S", "4n", 0.2408, 0.2408, 0.387], ["S", "4n", 0.2596, 0.2596, 0.8502]], "relaxed_in": "r²SCAN", "starting_structure": "a calculated one, made by putting other elements into a structure from the Materials Project or the Crystallography Open Database and relaxing it with the learned potential PET-OMat"}, "values": {"infrared_active_lines": 17, "strongest_line_cm-1": 469, "its_intensity_km_per_mol": 1384, "total_intensity_km_per_mol": 5560, "highest_polar_longitudinal_frequency_cm-1": 515, "lines": [{"frequency_cm-1": 50, "symmetry": "E (⊥ c)", "relative_intensity": 0, "raman_active": true, "kinetic_energy": "Ag 65%, S 20%"}, {"frequency_cm-1": 228, "symmetry": "E (⊥ c)", "relative_intensity": 13, "raman_active": true, "kinetic_energy": "S 76%, Al 19%"}, {"frequency_cm-1": 346, "symmetry": "E (⊥ c)", "relative_intensity": 44, "raman_active": true, "kinetic_energy": "S 73%, Ga 26%", "motion": "stretches Ga–S"}, {"frequency_cm-1": 356, "symmetry": "E (⊥ c)", "relative_intensity": 81, "raman_active": true, "kinetic_energy": "S 51%, Al 49%", "motion": "stretches Al–S"}, {"frequency_cm-1": 364, "symmetry": "B2 (∥ c)", "relative_intensity": 11, "raman_active": true, "kinetic_energy": "S 80%, Ga 20%", "motion": "stretches Ga–S"}, {"frequency_cm-1": 381, "symmetry": "E (⊥ c)", "relative_intensity": 8, "raman_active": true, "kinetic_energy": "Al 71%, S 26%", "motion": "stretches Al–S"}, {"frequency_cm-1": 461, "symmetry": "E (⊥ c)", "relative_intensity": 42, "raman_active": true, "kinetic_energy": "Al 75%, S 25%", "motion": "stretches Al–S"}, {"frequency_cm-1": 469, "symmetry": "E (⊥ c)", "relative_intensity": 100, "raman_active": true, "kinetic_energy": "Al 57%, S 43%", "motion": "stretches Al–S"}, {"frequency_cm-1": 475, "symmetry": "B2 (∥ c)", "relative_intensity": 81, "raman_active": true, "kinetic_energy": "Al 71%, S 29%", "motion": "stretches Al–S"}, {"frequency_cm-1": 516, "symmetry": "A1", "relative_intensity": null, "raman_active": true, "kinetic_energy": "Al 67%, S 33%", "motion": "stretches Al–S"}], "all_absorbing_lines_cm-1": [50, 86, 95, 128, 143, 167, 188, 216, 228, 288, 346, 356, 364, 381, 461, 469, 475], "their_relative_intensities": [0, 1, 0, 1, 6, 8, 6, 0, 13, 0, 44, 81, 11, 8, 42, 100, 81]}, "ground_state": {"method": "r²SCAN", "program": "dft", "energy_above_hull_meV_per_atom": 16, "magnetic_order": "none"}, "notes_on_the_results": {"notes": ["The second strongest line, at 475 cm⁻¹, is 81% as strong as the strongest, so a small error could make them change places.", "The Born charges, as means over directions and each element's atoms, are 0.98 for Ag, 2.55 for Ga, 2.54 for Al and −1.71 for S."]}, "run_times": {"this_property": ["r²SCAN DFPT Γ-point phonons, permittivity and Born charges with their ground state (14 atoms, 64 k-points, 64-point k-mesh for the field's response in a reduced basis): 5.5 min on 16 vCPUs (AMD EPYC)."]}}